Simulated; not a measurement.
{"formula": "Ba2AgPtO6", "space_group": "I4/m", "property": "lattice thermal conductivity", "of": {"temperature_K": 600}, "method": {"name": "the phonons' Boltzmann equation with three-phonon, four-phonon and isotope scattering but none by electrons or spins, and wave-like tunnelling between branches, on forces from r²SCAN", "program": "The DFT code, phono3py 4.13 and FourPhonon 1.3, with our own scripts for the force constants", "known_error": "In our tests near 300 K, some in PBEsol, crystals that were too anharmonic for this method or had imaginary modes came out at 0.3 to 4 times the measured value."}, "notes": ["The crystal is taken as perfectly ordered, and any mixing of its elements on one kind of site, as in a solid solution, would usually lower the conductivity, and greatly if their masses differ widely.", "An element's sites are numbered in the order in which the structure lists them.", "The supercells' electrons are smeared by 0.2 eV, which weakens any anomaly that comes from the Fermi surface.", "Wavevectors q are in the reciprocal axes of the conventional cell.", "The values leave out spin–orbit coupling.", "The remaining notes are on the crystal's structure and ground state.", "Without a U, r²SCAN can turn an insulating oxide or halide with moments into a metal.", "The magnetic orders were compared without spin–orbit coupling, which is strong on Pt, and can change which is lowest.", "r²SCAN can give a metal moments that are too large, or that the real one lacks, and can choose the wrong order."], "caution": "Some of these results are doubtful; see the notes after them.", "values": {"conductivity_W_per_m_K": null}, "structure": {"cell": {"a": 5.716, "c": 8.877}, "sites": [["Ag", "2a", 0, 0, 0], ["Ba", "4d", 0, 0.5, 0.25], ["Pt", "2b", 0, 0, 0.5], ["O", "4e", 0, 0, 0.2804], ["O", "8h", 0.2094, 0.3166, 0]], "relaxed_in": "r²SCAN", "starting_structure": "a calculated one from the Alexandria database"}, "ground_state": {"method": "r²SCAN", "program": "dft", "energy_above_hull_meV_per_atom": 85, "magnetic_order": "ferromagnetic"}, "notes_on_the_results": {"notes": ["The conductivity isn't settled, since in displacements as large as thermal motion's at 600 K the cubic forces are 32.1% of the harmonic ones, and we trust force constants of the lattice at rest only up to 30%. The fitted force constants give no imaginary phonon.", "Its phonons' widths are on average 17.0% of their frequencies, counting none as over 100%, where we trust this perturbation theory only up to 8%. The solution itself came to 1.05 W/(m K), as a mean over directions. That and the figures below may be far off, and count as no values. In our tests, crystals that were too anharmonic mostly came out at 0.4 to 0.9 times their measured conductivities, but CuI at 4 times. The force constants were fitted to the forces in 32 randomly displaced supercells, without the long-range forces of Born charges, which need a gap.", "By direction, the solution came to 1.12 W/(m K) in the plane of a and b, and 0.91 along c.", "The forces are those of the ferromagnetic state that was calculated, at 0 K. Heat that the spins carry is left out, and so is their scattering of phonons. That scattering would lower the lattice's part, above all where the spins are disordered. In r²SCAN the crystal has no gap, or one of under 0.1 eV. Heat that electrons carry, which is most of a good metal's, is left out, and so is their scattering of phonons. In our test, InAs, InSb and black phosphorus, whose calculated gaps are under 0.1 eV, came within 13% of their measured conductivities. Cu, TiC and θ-TaN came within 15% of the lattice's part in published calculations that have that scattering, but W was 4 times as high. Al was about 2 to 3.5 times as high as published even without it. TiN, HfN, TaC and NbC, which were checked for their high values, were 4 to 9 times as high as published lattice parts.", "The heat capacity is 2.74 MJ/(m³ K). In displacements as large as classical thermal motion's, the cubic forces are 32% of the harmonic ones. The strongest bonds set that figure, which says little of a loosely held atom. Over all the modes, most of which carry little heat, the phonons' widths are on average 17.0% of their frequencies. Four-phonon collisions make 21% of the scattering of those that carry the heat.", "Half of the heat is carried by phonons below 46 cm⁻¹, and nine tenths below 426, in a spectrum that reaches 578. Half is carried by free paths of over 4.1 nm, in modes that hold 1.0% of the heat capacity. Half is carried by phonons that are faster than 2.0 km/s, and half by those that live longer than 2.0 ps. These medians follow whichever modes still carry the heat, so more scattering can raise them.", "By frequency, in steps of 100 cm⁻¹ from zero, the shares of the heat are 74, 12, 1, 2, 6 and 5%. By branch, counted from the lowest at each wavevector, the first 6 carry 14, 26, 27, 3, 2 and 2%, and the other 24 together 27%.", "These are the 8 modes with the largest shares of the heat on this mesh of 810 wavevectors, each with its number of equivalent wavevectors, its frequency, speed and lifetime, and their joint share: branch 3 at q = (1/9, 0, 0), ×4, 29 cm⁻¹, 4.3 km/s, 8.3 ps, 6.1%; branch 3 at q = (1/9, 0, 1/5), ×8, 41 cm⁻¹, 3.8 km/s, 4.2 ps, 4.4%; branch 3 at q = (0, 0, 1/5), ×2, 30 cm⁻¹, 3.9 km/s, 11 ps, 4.1%; branch 2 at q = (1/9, 0, 0), ×4, 14 cm⁻¹, 2.2 km/s, 18 ps, 3.5%; branch 3 at q = (1/9, 1/9, 0), ×4, 39 cm⁻¹, 4.1 km/s, 5.4 ps, 3.1%; branch 2 at q = (1/9, 0, 1/5), ×8, 20 cm⁻¹, 2.0 km/s, 8.0 ps, 2.4%; branch 3 at q = (1/9, 1/9, 1/5), ×8, 48 cm⁻¹, 3.5 km/s, 2.6 ps, 2.1%; branch 2 at q = (1/9, 1/9, 1/5), ×8, 27 cm⁻¹, 2.3 km/s, 5.5 ps, 1.8%. The modes nearest Γ also stand for the longer waves that the mesh misses, so their shares, and those of the lowest frequencies, depend on the mesh. The four-phonon rates are sampled at random, so the lifetime and share of a mode that is scattered mostly that way can be far off.", "It would be 17% higher without four-phonon scattering, the same with one isotope of each element, and the same by relaxation times. Tunnelling between modes gives 41% of it, or 0.43 W/(m K), which is left out of the shares of the heat above. Our own correction for the longest sound waves, which phono3py's mesh samples poorly, gives 8% of the conductivity. In grains of 100 nm, whose walls scatter every phonon, it is 0.99 W/(m K), or 94% as much. That includes 0.43 W/(m K) of tunnelling, which was calculated again with the walls' scattering added to the modes' widths. Of the heat in those grains, tunnelling aside, half is carried below 50 cm⁻¹ and nine tenths below 441, and the lowest three branches carry 64%. With tunnelling, the conductivity within such a grain is 1.05 W/(m K) along a, 1.05 along b and 0.85 along c. Tunnelling isn't calculated again for the mean values without four-phonon scattering and with one isotope of each element, but is held at 0.43 W/(m K).", "By the fitted force constants, the lowest optical mode at Γ is 105 cm⁻¹, moving the atoms mostly perpendicular to c, with 55% of its kinetic energy on Ba, 22% on Ag and 18% on Pt; and the lowest mode of the waves that double the cell, at q = (1/2, 0, 1/2), is 48 cm⁻¹, with 48% of its kinetic energy on Ba, 33% on Pt and 20% on O (14% on O2). A mode can be low because its atoms are heavy, so these shares needn't show which atom is held most loosely.", "At 600 K its phonons are strongly damped. Heat then also shifts their frequencies, which is left out, and can change the value by a third or more.", "A separate calculation of its harmonic spectrum, by frozen waves, found no imaginary mode at its own wavevectors.", "The remaining notes are on the crystal's structure and ground state.", "The crystal's relaxation began in space group P2_1/c with 20 atoms in the primitive cell, and ended within 0.03 Å of the higher symmetry of space group I4/m."]}, "run_times": {"this_property": ["Drawing of randomly displaced supercells: 2 s on 4 vCPUs (AMD EPYC).", "r²SCAN single point, 36 runs (spin-polarised): from 3.2 min (120 atoms, 12 k-points) to 23 min (200 atoms, 18 k-points) on 16 vCPUs, summing to 5.4 h.", "phono3py and FourPhonon, phonon Boltzmann transport with three-phonon scattering and randomly sampled four-phonon processes, after a fit of force constants to given forces (10 atoms, 810 three-phonon q-points): 2.5 min on 16 vCPUs (AMD EPYC).", "Together these used 88 vCPU-hours."]}}